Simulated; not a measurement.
{"step": "HBr* → Br* + H*", "face": "Mo₅Si₃(110)", "about": "Part of a network of reactions for the thermal atomic layer deposition of Mo5Si3 on itself. The slab was cut from the crystal at rev-vdW-DF2's lattice (a = 9.661, c = 4.905 Å), and is 6.8 Å thick, with its lowest 39% of atoms held and Si outermost. In rev-vdW-DF2 it had the lowest surface energy of 18 endings of 3 low-index faces that aren't polar, each in its smallest cell, at chemical potentials midway between those of the film's equilibria with its two neighbouring solids. In rev-vdW-DF2's tests of this slab with Cl, CO and an adatom, a finer k-mesh than the energies' moved an energy of adsorption by up to 0.01 eV (0.7%), a wider cell (where the site was the same) by 0.010 eV (0.5%), and more held layers by 0.11 eV (5.8%), where the percentages are of those energies' mean size.", "method": "Plane-wave PAW DFT in our DFT code. rev-vdW-DF2 made the structures and vibrations, from starts that learned potentials proposed, and r²SCAN+rVV10, optB88-vdW and RPBE are single points on those structures. optB88-vdW is close kin to rev-vdW-DF2, so their agreement shows little, and RPBE has no dispersion, so it binds large fragments too weakly. A star marks what is adsorbed. Each fragment is alone in its cell on a clean face, where a film that grows is crowded and rough. Energies are electronic, with no zero-point energy unless they say so. The slab is Mo30Si24, with its lowest 21 atoms held, in a cell of 1.01 nm² by 22.5 Å, with a dipole correction. Its k-mesh is 2×2 shifted for structures and 3×3 for energies, which are extrapolated from a Gaussian smearing of 0.2 eV. Each energy had a search for lower electronic states. rev-vdW-DF2's also tested for a magnet, and the other methods have spin only where it found one. Wavenumbers are with the slab held still, so by the reduced mass the stretch of a bond to one of its atoms is too low, by up to about half where that atom is much the lighter. Reactants and products are each at their lowest found, and apart, from runs that aren't among those timed here. Free molecules and solids were relaxed in rev-vdW-DF2 too, in cells and meshes of their own, and each method has one cutoff for them and the slab. Atoms count as bonded within 1.22 times the sum of their covalent radii plus 0.1 Å, and hollows of different stacking aren't told apart.", "search": "The learned potential PET-MAD began 18 scans and 40 guesses with the bonds half made, and refined the lowest, which it also tried at 24 other places. Another learned potential climbed from 32 copies of the lowest tops. DFT tried 3 of the lowest paths, and a lower one may exist. Moves between sites and conformers are taken to be faster than the step. One calculator jumped between all these structures, which is the likely cause of any warning on its trajectory's energy.", "known_errors": ["Against 15 barriers of small molecules on Ru, Rh, Ir and NiAl, derived from measurements (three are those of functionals that match molecular beams, one of them RPBE), the mean absolute error was 0.41 eV (46% of the mean size) in rev-vdW-DF2, 0.50 (55%) in r²SCAN+rVV10, 0.35 (39%) in optB88-vdW and 0.16 (18%) in RPBE. On average rev-vdW-DF2 put the 7 from the gas 0.56 eV (77%) too low, the 5 splittings on the surface 0.29 eV (31%) too low and the 3 recombinations 0.28 eV (22%) too high. In rev-vdW-DF2, 29 differences between them of over 0.2 eV (0.87 on average) were 58% off, and 86% had the right sign. So rev-vdW-DF2 missed our pass mark (0.2 eV and 25%, with differences under 50% off and 85% right in sign). RPBE met it. Trends between faces are barely tested. No measured case had a halogen, a precursor or a large ligand, or was on Mo or a silicide.", "A random 162 steps were searched again on PET-MAD alone, about three times as hard and from another seed. In rev-vdW-DF2 its top was over 0.1 eV lower (about 14% of a typical barrier) in 24, and that much higher in 11. Only 10 of the lower ones were converged saddles that lead to the products, and those were at most 0.5 eV lower.", "As a test of the program alone, VASP made r²SCAN+rVV10 single points on the same structures for 1099 steps of smaller fragments without spin. Its barriers differed from our DFT code's by a mean 0.004 eV (0.6% of their mean size), and by at most 0.03."], "outcome": "In DFT a rough band between a minimum of the reactants and one of the products showed no saddle above both, so the top is the highest minimum on it.", "top_above_the_reactants_eV": {"rev-vdW-DF2": 0.0, "r²SCAN+rVV10": 0.0, "optB88-vdW": 0.0, "RPBE": -0.03, "range": "0.03 eV, of values near zero (0.00 eV without RPBE)"}, "top_above_the_free_molecule_eV": {"rev-vdW-DF2": -0.31, "r²SCAN+rVV10": -0.31, "optB88-vdW": -0.34, "RPBE": 0.05, "range": "0.39 eV, 154% of their mean size (0.03 eV without RPBE)", "signs": "differ, but only by RPBE's"}, "reaction_energy_eV": {"rev-vdW-DF2": -2.02, "r²SCAN+rVV10": -2.17, "optB88-vdW": -2.01, "RPBE": -1.81, "range": "0.36 eV, 18% of their mean size (0.16 eV without RPBE)", "signs": "agree"}, "rates": {"about": "By transition-state theory, at kT/h over the highest in free energy of the top and the two sides, with no tunnelling, diffusion or count of equivalent paths. Where two fragments meet, a constant is per site, and is to be multiplied by both coverages. The adsorbate's atoms vibrate harmonically on a rigid slab, with imaginary modes and those under 50 cm⁻¹ raised to that, which understates the entropy of what is loosely bound.", "°C": [200, 300, 400], "forward": {"rev-vdW-DF2_zero_point_change_to_the_top_eV": 0.01, "rev-vdW-DF2_prefactor_over_the_top_at_300_°C_per_s": "1.4e+13", "log10_rate_constant_per_s": {"rev-vdW-DF2": [12.9, 13.0, 13.1], "r²SCAN+rVV10": [12.9, 13.0, 13.1], "optB88-vdW": [12.9, 13.0, 13.1], "RPBE": [13.0, 13.1, 13.1], "range": [0.1, 0.1, 0.0], "range_without_RPBE": [0.0, 0.0, 0.0]}}, "backward": {"rev-vdW-DF2_zero_point_change_to_the_top_eV": -0.05, "rev-vdW-DF2_prefactor_over_the_top_at_300_°C_per_s": "1.5e+14", "log10_rate_constant_per_s": {"rev-vdW-DF2": [-7.0, -3.2, -0.5], "r²SCAN+rVV10": [-8.5, -4.5, -1.6], "optB88-vdW": [-6.9, -3.1, -0.4], "RPBE": [-4.7, -1.3, 1.1], "range": [3.8, 3.2, 2.7], "range_without_RPBE": [1.6, 1.4, 1.2]}}, "from_the_gas": {"about": "Of an ideal gas that is trapped at every collision, and then either leaves or takes this step, on 15 sites a nm².", "collisions_per_site_and_s_at_10_Pa": [9000.0, 8200.0, 7500.0], "log10_chance_per_collision": {"rev-vdW-DF2": [0.0, 0.0, 0.0], "r²SCAN+rVV10": [0.0, 0.0, 0.0], "optB88-vdW": [0.0, 0.0, 0.0], "RPBE": [-2.4, -2.1, -1.9], "range": [2.4, 2.1, 1.9], "range_without_RPBE": [0.0, 0.0, 0.0]}}}, "in_rev-vdW-DF2": {"apart": {"HBr*": "no bond to the slab", "Br*": "Br to 2 Mo", "H*": "H to 2 Mo"}, "along_the_path": {"before": {"eV_against_the_top_on_the_structures_mesh": 0.0, "parting_Br1–H2_Å": 1.52, "bonded": "no bond to the slab"}, "top": {"eV_against_the_top_on_the_structures_mesh": 0.0, "parting_Br1–H2_Å": 1.52, "bonded": "no bond to the slab"}, "after": {"eV_against_the_top_on_the_structures_mesh": -2.08, "parting_Br1–H2_Å": 5.06, "bonded": "Br to 2 Mo; H to 2 Mo"}}, "at_the_top": {"bonds_to_the_slab_Å": "none, and the nearest contact is 2.50 Å", "own_bonds_Å": {"Br1–H2": 1.52}, "bader_charge_e": -0.19, "bader_charges_e": {"Br1": -0.24, "H2": 0.05}, "work_function_eV": {"clean": 4.92, "with_it": 5.29}, "largest_move_of_a_slab_atom_Å": 0.03, "wavenumbers_cm-1": "13 15 35 271 461 1607", "structure_Å": "Br1 0.00 0.00 2.63; H2 0.01 0.02 1.12"}}, "notes": ["Another path has a saddle in rev-vdW-DF2, at +0.09 eV from this top.", "No barrier was sought between the gas and its adsorbed state.", "In RPBE the top lies below the reactants or the products, so the barrier is only the rise to the higher of those."], "run_times": ["a search for a fragment's poses with the learned potential PET-MAD (56 atoms): 167 s on 16 vCPUs (Intel Xeon).", "a search for a step's saddles with the learned potential PET-MAD (56 atoms): 558 s on 16 vCPUs (AMD EPYC).", "rev-vdW-DF2 search for a saddle and its ends in our DFT code, with the learned potential PET-MAD choosing the steps, 2 runs (56 atoms): 90 to 3,090 s each on 16 vCPUs (AMD EPYC, Intel Xeon).", "rev-vdW-DF2 relaxation of a slab in our DFT code (54 atoms): 20 s on 16 vCPUs (AMD EPYC).", "rev-vdW-DF2 single point on a slab in our DFT code, with a search for lower electronic states, 3 runs (54 to 56 atoms): 14 to 199 s each on 16 vCPUs (AMD EPYC, Intel Xeon).", "r²SCAN+rVV10 single point on a slab in our DFT code, with a search for lower electronic states, 2 runs (54 to 56 atoms): 105 to 116 s each on 16 vCPUs (Intel Xeon).", "optB88-vdW single point on a slab in our DFT code, with a search for lower electronic states, 2 runs (54 to 56 atoms): 19 to 31 s each on 16 vCPUs (AMD EPYC).", "RPBE single point on a slab in our DFT code, with a search for lower electronic states, 2 runs (54 to 56 atoms): 16 to 66 s each on 16 vCPUs (AMD EPYC, Intel Xeon).", "searches for saddles and their ends with a learned potential, and not DFT (56 atoms): 18 s on one shared H100.", "rev-vdW-DF2 force constants of an adsorbate by finite differences in our DFT code (56 atoms): 72 s on 16 vCPUs (AMD EPYC)."]}